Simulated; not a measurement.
{"case": "Ge in place of Si at the interface of CoSi₂(111) on Si(111), type A", "method": "The results below are calculated by density functional theory, and not measured. Each follows the name of its functional. The learned potential PET-MAD relaxed 183 starting structures. From its lowest, r²SCAN in our DFT code (PAW, 500 eV, Gaussian smearing of 0.1 eV) relaxed 9 to 0.02 eV/Å on a shifted 3×3 k-mesh, and gave the listed sites' values on 6×6. The slab has a dipole correction. Its two ends are held, at the distance that PET-MAD's relaxation or else the clean cell gave, unless r²SCAN's stress across it was over 0.3 GPa and so reset that. HSE06, also in our DFT code, ran on the whole cell at r²SCAN's structures. Its value is its difference from r²SCAN on 4×4, added to r²SCAN's. Taking that on 3×3 instead moves the energies and shifts that are given by up to 0.01 eV. For 4 of HSE06's sites our DFT code warned that a state with a gap or unpaired electrons might lie lower, which wasn't pursued. Band edges are the bulk crystal's in the same functional, placed in the cell by the potential at its atoms. For the lower density, only each region's lowest site, and any undistorted rival of a distorted one, were relaxed again by r²SCAN in a wider cell, with spin where they had it and values on 3×3. The meshes leave a change of under about 0.03 eV between the densities unresolved. A site has spin only where a moment is given. Nothing has spin–orbit coupling.", "check_against_measurements": "This method failed its check against measurements: r²SCAN missed 14 segregation and partition energies at silicides and germanides by 0.46 eV (root mean square), against 0.28 eV for guessing zero, though nearly all of those rest on one study each and about half weren't at equilibrium. Its shifts at the lowest site missed 22 measured changes in the effective barrier, mostly at unknown densities of dopant, by 0.26 eV, against 0.29 eV for guessing no change, and had the right sign for only 11 of the 15 that were 0.1 eV or more. No measurement tested the segregation energy from the semiconductor's interior, which site is lowest, the barriers themselves, or any value in HSE06 or at the lower density.", "numerical_checks": "In 24 cases at contacts, r²SCAN single points in VASP came within 0.08 eV of our DFT code's for one segregation energy each and any shift, and a finer k-mesh moved those by up to 0.04 eV. A longer search found no lower site for that energy but for a form of Se in Si that only a dense sheet can take. A slab thinner by a fifth moved four dopants' energies at one contact by up to 0.07 eV from the semiconductor's interior and 0.13 eV from the metal's.", "limits": "This is one ordered interface at 0 K, with one dopant atom in each cell. It has no steps, dislocations, vacancies, clusters or second phases, which can dominate a real sample, and nothing tests whether so much of the dopant would dissolve.", "interface": "Calculated figures here are r²SCAN's, unless another method is named. CoSi₂ (fluorite type, space group Fm-3m, with a = 5.32 Å before straining) is laid with its (111) face on Si(111), and its [1 0 −1] direction along the semiconductor's [1 0 −1]. The semiconductor has r²SCAN's own lattice, and the contact is strained to fit it, by +2.4% both along that direction and across it. That leaves it under a mean tension of 5.6 GPa, which a relaxed film lacks. That stress lowers a dopant's energy inside the contact by about 0.18 eV for each 5 Å³ that it adds, and does the opposite for one that shrinks the crystal. The Si ends in a plane of 4 Si. The next plane has 4 Si, and the one over it 4 Co. The bonds from the semiconductor to the contact, up to 1.2 times the sum of the covalent radii, are 4 Si–Si of 2.61 Å and 4 Si–Co of 2.33 Å. In type A the two crystals have the same orientation. Each Co atom at the interface has eight Si neighbours. The silicide has slid about 0.4 Å off the symmetric site, so the Si–Co bonds lean by 10°. The slab has 29 Å of the semiconductor under 16 Å of the contact. The contact's far face is held on the strained crystal's sites, and is bare. Hydrogen closes every bond of the semiconductor's far face. The learned potential PET-MAD searched over where each crystal ends and how the two lie, with single atoms of Co and Si added or removed, and r²SCAN relaxed 4 of its lowest structures. The lowest of those was taken. Short anneals with that potential then found no lower arrangement of the same atoms. The search may have missed a lower structure, and kept only abrupt ones, so any mixing or further reaction of the two crystals is left out. The structure wasn't compared with a measured one.", "definitions": "The segregation energy is that of the cell with Ge on the lowest site found at the interface, less that with it on the lowest found in one side's interior, both in place of Si. It is negative where the dopant prefers the interface, which reaches from about 4.5 Å under the boundary to 2.9 Å over it. The boundary is the height at which Si, below, meets CoSi₂. The energies in sites count from that lowest site at the interface. Every cell is neutral and has one dopant, so in an interior too the dopants form a sheet. Its carriers can pass to the other side, 1 to 2 nm away, so that reference isn't a bulk crystal's at a set Fermi level. The shift is the doped cell's barrier for electrons less the clean cell's, from the electrostatic potential at the deep atoms of each side, so that it includes any band bending in the first 1 to 2 nm. The barrier for holes changes by as much the other way. A barrier lies between the Fermi level and a band edge of bulk Si, and is negative where the Fermi level is in that band. Ge was also tried in place of Co or as an interstitial, with DFT only where the potential put that near the lowest. Sites that replace different atoms are compared at the chemical potentials that the crystals Si and CoSi₂ set.", "warnings": ["In r²SCAN the fit leaves CoSi₂ under a mean tension of 5.6 GPa, which can move a misfitting dopant's energy there by tenths of an eV from a relaxed film's."], "dopant_density_in_1e14_per_cm2": 1.95, "segregation_energy_eV": {"from the interior of Si": {"r2SCAN": -0.01, "HSE06": 0.0}, "from the interior of CoSi₂": {"r2SCAN": -0.65, "HSE06": -0.57}}, "electron_barrier_shift_eV": {"r2SCAN": 0.0, "HSE06": 0.01}, "lowest_site_at_the_interface": {"relaxed_in": "r2SCAN", "place": "the third atomic layer of Si", "sort": "in place of Si", "height_over_the_boundary_A": -4.3, "neighbours": "4 Si at 2.38 to 2.40 Å", "replaces_atom": 70}, "partition_energy_eV": {"inside CoSi₂ less inside Si": {"r2SCAN": 0.64, "HSE06": 0.57}}, "barriers_eV": {"r2SCAN": {"clean": {"for electrons": 0.26, "for holes": 0.51}, "doped": {"for electrons": 0.26, "for holes": 0.51}}, "HSE06": {"clean": {"for electrons": 0.3, "for holes": 0.86}, "doped": {"for electrons": 0.31, "for holes": 0.85}}}, "at_a_lower_density_in_r2SCAN": {"dopant_density_in_1e14_per_cm2": 0.65, "segregation_energy_eV": {"from the interior of Si": -0.01, "from the interior of CoSi₂": -0.65}, "electron_barrier_shift_eV": 0.0, "neighbours_at_the_interface": "4 Si at 2.39 to 2.40 Å"}, "sites": [{"relaxed_in": "r2SCAN", "place": "the interior of Si", "sort": "in place of Si", "height_over_the_boundary_A": -14.5, "neighbours": "4 Si at 2.39 Å", "replaces_atom": 36, "counts_as_the_interface": false, "energy_eV": {"r2SCAN": 0.01, "HSE06": 0.0}}, {"relaxed_in": "r2SCAN", "place": "the sixth atomic layer of Si", "sort": "in place of Si", "height_over_the_boundary_A": -8.2, "neighbours": "4 Si at 2.39 Å", "replaces_atom": 40, "counts_as_the_interface": false, "energy_eV": {"r2SCAN": 0.01}}, {"relaxed_in": "r2SCAN", "place": "the third atomic layer of Si", "sort": "in place of Si", "height_over_the_boundary_A": -4.3, "neighbours": "4 Si at 2.38 to 2.40 Å", "replaces_atom": 70, "counts_as_the_interface": true, "energy_eV": {"r2SCAN": 0.0, "HSE06": 0.0}, "electron_barrier_shift_eV": {"r2SCAN": 0.0, "HSE06": 0.01}}, {"relaxed_in": "r2SCAN", "place": "the second atomic layer of Si", "sort": "in place of Si", "height_over_the_boundary_A": -2.0, "neighbours": "4 Si at 2.39 to 2.50 Å", "replaces_atom": 71, "counts_as_the_interface": true, "energy_eV": {"r2SCAN": 0.01, "HSE06": 0.0}, "electron_barrier_shift_eV": {"r2SCAN": -0.03, "HSE06": -0.03}}, {"relaxed_in": "r2SCAN", "place": "the first atomic layer of Si", "sort": "in place of Si", "height_over_the_boundary_A": -1.1, "neighbours": "4 Si at 2.41 to 2.66 Å and 1 Co at 2.45 Å", "replaces_atom": 72, "counts_as_the_interface": true, "energy_eV": {"r2SCAN": 0.11}, "electron_barrier_shift_eV": {"r2SCAN": 0.0}}, {"relaxed_in": "r2SCAN", "place": "the first atomic layer of CoSi₂", "sort": "in place of Si", "height_over_the_boundary_A": 0.8, "neighbours": "3 Co at 2.30 to 2.31 Å and 2 Si at 2.61 Å", "replaces_atom": 73, "counts_as_the_interface": true, "energy_eV": {"r2SCAN": 0.56}, "electron_barrier_shift_eV": {"r2SCAN": 0.0}}, {"relaxed_in": "r2SCAN", "place": "the interior of CoSi₂", "sort": "in place of Si", "height_over_the_boundary_A": 8.1, "neighbours": "4 Co at 2.35 to 2.37 Å", "replaces_atom": 115, "counts_as_the_interface": false, "energy_eV": {"r2SCAN": 0.65, "HSE06": 0.57}}], "change_in_an_electrons_potential_energy": {"about": "In r²SCAN, with the dopant on that lowest site: the median over the other atoms in slices of 4 Å, against the deep atoms of Si.", "height_over_the_boundary_A": [-30, -27, -22, -17, -14, -10, -6, -1, 2, 6, 10, 14, 17], "eV": [0.0, 0.0, 0.0, 0.0, 0.0, 0.0, 0.0, -0.01, 0.0, 0.0, 0.0, 0.0, 0.0]}, "structures": {"about": "Cartesian positions in Å, both relaxed in r²SCAN. The doped one has the lowest site at the interface, and began from PET-MAD's relaxed structure. Atoms count from 1.", "cell": [[7.6993, 0.0, 0.0], [-3.8496, 6.6678, 0.0], [0.0, 0.0, 61.8573]], "boundary_z": 38.2, "held_atoms": [1, 2, 8, 9, 15, 16, 22, 23, 29, 30, 31, 32, 120, 122, 123, 131, 133, 134, 142, 144, 145, 153, 155, 156], "clean": ["Si -1.918 3.330 7.995", "Si 0.006 4.441 8.755", "Si 0.004 4.441 11.109", "Si 1.928 5.553 11.896", "Si 1.926 5.554 14.252", "Si -3.850 6.665 15.038", "Si -3.852 6.666 17.396", "Si -3.843 6.663 7.995", "Si 1.931 1.107 8.755", "Si 1.929 1.107 11.109", "Si 3.853 2.219 11.896", "Si 3.850 2.220 14.252", "Si -1.925 3.331 15.038", "Si -1.927 3.332 17.396", "Si 1.931 3.330 7.995", "Si 3.856 4.441 8.755", "Si 3.854 4.441 11.109", "Si -1.921 5.553 11.896", "Si -1.924 5.554 14.252", "Si 0.000 6.665 15.038", "Si -0.002 6.666 17.395", "Si 0.006 6.663 7.995", "Si 5.781 1.107 8.755", "Si 5.779 1.108 11.109", "Si 0.003 2.219 11.896", "Si 0.001 2.220 14.252", "Si 1.925 3.331 15.038", "Si 1.923 3.332 17.396", "H -1.919 3.330 6.500", "H -3.844 6.664 6.500", "H 1.931 3.329 6.500", "H 0.006 6.664 6.500", "Si 1.922 1.110 18.181", "Si 1.919 1.111 20.539", "Si 3.844 2.222 21.325", "Si 3.841 2.223 23.682", "Si -1.934 3.335 24.468", "Si -1.936 3.336 26.825", "Si -0.011 4.447 27.611", "Si -0.012 4.449 29.969", "Si 1.912 5.561 30.754", "Si -0.003 4.444 18.182", "Si -0.005 4.444 20.539", "Si 1.919 5.556 21.325", "Si 1.917 5.557 23.682", "Si -3.859 6.669 24.468", "Si -3.860 6.670 26.825", "Si 1.913 1.113 27.611", "Si 1.912 1.115 29.969", "Si 3.837 2.227 30.754", "Si 5.771 1.110 18.181", "Si 5.769 1.111 20.539", "Si -0.006 2.222 21.325", "Si -0.008 2.223 23.682", "Si 1.916 3.335 24.468", "Si 1.914 3.336 26.825", "Si 3.838 4.447 27.611", "Si 3.837 4.449 29.969", "Si -1.938 5.561 30.754", "Si 3.847 4.444 18.182", "Si 3.844 4.444 20.539", "Si -1.931 5.556 21.325", "Si -1.933 5.557 23.682", "Si -0.009 6.669 24.468", "Si -0.011 6.669 26.825", "Si 5.763 1.113 27.611", "Si 5.762 1.115 29.969", "Si -0.013 2.227 30.754", "Si 1.914 5.564 33.113", "Si -0.011 0.008 33.895", "Si 3.776 6.631 36.254", "Si 1.899 1.107 37.165", "Si 0.305 0.221 39.043", "Si 3.839 2.230 33.113", "Si -1.936 3.342 33.895", "Si 5.701 3.297 36.254", "Si -0.026 4.441 37.165", "Si -1.620 3.554 39.043", "Si -1.935 5.564 33.113", "Si 3.839 0.008 33.895", "Si -0.073 6.630 36.254", "Si 5.748 1.107 37.165", "Si 4.155 0.220 39.043", "Si -0.010 2.230 33.113", "Si 1.914 3.342 33.895", "Si 1.852 3.297 36.254", "Si 3.823 4.441 37.165", "Si 2.230 3.554 39.043", "Co 4.144 4.660 39.467", "Si 4.146 4.662 41.868", "Si 0.280 2.428 40.339", "Co 2.226 5.775 42.581", "Si 2.256 5.758 44.889", "Si -1.622 3.551 43.322", "Co 6.068 1.326 39.467", "Si 6.071 1.328 41.868", "Si -1.645 5.762 40.339", "Co 4.151 2.441 42.581", "Si 4.181 2.424 44.889", "Si 0.303 0.217 43.322", "Co 0.294 4.660 39.467", "Si 0.297 4.662 41.868", "Si 4.129 2.428 40.339", "Co -1.624 5.775 42.581", "Si -1.594 5.758 44.889", "Si 2.228 3.551 43.322", "Co 2.219 1.326 39.467", "Si 2.221 1.328 41.868", "Si 2.205 5.762 40.339", "Co 0.301 2.441 42.581", "Si 0.331 2.424 44.889", "Si 4.153 0.217 43.322", "Co 4.182 0.200 45.617", "Si 4.180 0.199 47.913", "Si 4.183 4.644 46.325", "Co 2.259 1.308 48.629", "Si 2.256 1.310 50.935", "Si 2.263 5.751 49.333", "Co 0.334 2.420 51.631", "Si 0.346 2.414 53.923", "Si 4.185 0.196 52.371", "Co -1.579 3.525 54.640", "Si 2.271 1.302 55.357", "Co 2.257 3.534 45.617", "Si 2.255 3.533 47.913", "Si 6.108 1.310 46.325", "Co 0.334 4.642 48.629", "Si 0.331 4.644 50.935", "Si 4.188 2.417 49.333", "Co -1.591 5.754 51.631", "Si -1.578 5.748 53.923", "Si 2.261 3.529 52.371", "Co 0.346 0.191 54.640", "Si 0.346 4.636 55.357", "Co 0.332 0.200 45.617", "Si 0.330 0.199 47.913", "Si 0.334 4.644 46.325", "Co 6.109 1.308 48.629", "Si 6.106 1.310 50.935", "Si -1.587 5.751 49.333", "Co 4.183 2.420 51.631", "Si 4.196 2.414 53.923", "Si 0.336 0.195 52.371", "Co 2.271 3.525 54.640", "Si 6.120 1.302 55.357", "Co -1.593 3.534 45.617", "Si -1.595 3.533 47.913", "Si 2.259 1.310 46.325", "Co 4.184 4.642 48.629", "Si 4.181 4.644 50.935", "Si 0.338 2.417 49.333", "Co 2.259 5.754 51.631", "Si 2.271 5.748 53.923", "Si -1.589 3.529 52.371", "Co 4.196 0.191 54.640", "Si 4.196 4.636 55.357"], "doped": ["Si -1.918 3.330 7.965", "Si 0.006 4.441 8.725", "Si 0.004 4.442 11.080", "Si 1.928 5.553 11.867", "Si 1.925 5.554 14.224", "Si -3.850 6.665 15.010", "Si -3.852 6.666 17.367", "Si -3.843 6.663 7.965", "Si 1.931 1.107 8.725", "Si 1.928 1.108 11.080", "Si 3.852 2.219 11.867", "Si 3.850 2.220 14.224", "Si -1.925 3.331 15.010", "Si -1.927 3.332 17.368", "Si 1.931 3.330 7.965", "Si 3.856 4.441 8.725", "Si 3.853 4.442 11.080", "Si -1.922 5.553 11.867", "Si -1.924 5.554 14.224", "Si 0.000 6.665 15.010", "Si -0.002 6.666 17.368", "Si 0.006 6.663 7.965", "Si 5.781 1.107 8.725", "Si 5.778 1.108 11.080", "Si 0.003 2.219 11.867", "Si 0.001 2.220 14.224", "Si 1.925 3.331 15.010", "Si 1.922 3.332 17.368", "H -1.919 3.330 6.470", "H -3.844 6.664 6.470", "H 1.931 3.329 6.470", "H 0.006 6.664 6.471", "Si 1.922 1.109 18.154", "Si 1.919 1.110 20.511", "Si 3.844 2.221 21.296", "Si 3.842 2.222 23.653", "Si -1.934 3.333 24.441", "Si -1.936 3.334 26.799", "Si -0.010 4.446 27.577", "Si -0.011 4.447 29.932", "Si 1.909 5.557 30.728", "Si -0.003 4.443 18.154", "Si -0.005 4.444 20.512", "Si 1.919 5.555 21.298", "Si 1.917 5.556 23.656", "Si -3.858 6.667 24.443", "Si -3.860 6.668 26.802", "Si 1.914 1.112 27.588", "Si 1.914 1.113 29.947", "Si 3.837 2.225 30.734", "Si 5.772 1.109 18.154", "Si 5.770 1.110 20.511", "Si -0.006 2.221 21.298", "Si -0.008 2.222 23.656", "Si 1.917 3.333 24.441", "Si 1.916 3.333 26.798", "Si 3.839 4.446 27.588", "Si 3.838 4.447 29.947", "Si -1.933 5.556 30.726", "Si 3.847 4.444 18.154", "Si 3.844 4.444 20.511", "Si -1.931 5.555 21.298", "Si -1.933 5.556 23.656", "Si -0.009 6.668 24.441", "Si -0.010 6.670 26.798", "Si 5.763 1.112 27.588", "Si 5.762 1.113 29.947", "Si -0.012 2.229 30.727", "Si 1.892 5.550 33.084", "Ge -0.009 0.008 33.880", "Si 3.778 6.630 36.277", "Si 1.906 1.110 37.166", "Si 0.306 0.223 39.036", "Si 3.838 2.229 33.094", "Si -1.937 3.340 33.880", "Si 5.704 3.297 36.243", "Si -0.025 4.440 37.157", "Si -1.620 3.556 39.038", "Si -1.913 5.549 33.082", "Si 3.837 0.006 33.879", "Si -0.073 6.629 36.241", "Si 5.743 1.108 37.160", "Si 4.154 0.222 39.040", "Si -0.012 2.255 33.082", "Si 1.912 3.340 33.879", "Si 1.851 3.295 36.241", "Si 3.822 4.434 37.159", "Si 2.230 3.556 39.040", "Co 4.144 4.660 39.463", "Si 4.146 4.663 41.865", "Si 0.279 2.429 40.335", "Co 2.226 5.776 42.577", "Si 2.255 5.759 44.886", "Si -1.621 3.552 43.320", "Co 6.067 1.329 39.463", "Si 6.071 1.329 41.864", "Si -1.646 5.764 40.335", "Co 4.151 2.442 42.580", "Si 4.180 2.425 44.887", "Si 0.303 0.218 43.319", "Co 0.294 4.661 39.460", "Si 0.297 4.663 41.863", "Si 4.130 2.430 40.338", "Co -1.624 5.776 42.577", "Si -1.594 5.759 44.886", "Si 2.228 3.552 43.320", "Co 2.221 1.329 39.465", "Si 2.222 1.330 41.865", "Si 2.205 5.764 40.334", "Co 0.301 2.442 42.577", "Si 0.330 2.425 44.886", "Si 4.153 0.218 43.320", "Co 4.181 0.201 45.615", "Si 4.179 0.200 47.911", "Si 4.183 4.645 46.322", "Co 2.259 1.309 48.628", "Si 2.256 1.311 50.934", "Si 2.263 5.752 49.332", "Co 0.333 2.420 51.630", "Si 0.346 2.414 53.923", "Si 4.185 0.196 52.371", "Co -1.579 3.525 54.640", "Si 2.271 1.302 55.357", "Co 2.256 3.535 45.615", "Si 2.254 3.534 47.911", "Si 6.108 1.311 46.323", "Co 0.334 4.643 48.628", "Si 0.331 4.645 50.934", "Si 4.187 2.418 49.332", "Co -1.591 5.754 51.630", "Si -1.578 5.748 53.923", "Si 2.261 3.530 52.371", "Co 0.346 0.191 54.640", "Si 0.346 4.636 55.357", "Co 0.332 0.201 45.614", "Si 0.329 0.200 47.911", "Si 0.334 4.645 46.323", "Co 6.108 1.309 48.628", "Si 6.106 1.311 50.934", "Si -1.587 5.752 49.332", "Co 4.183 2.420 51.630", "Si 4.196 2.414 53.923", "Si 0.336 0.196 52.371", "Co 2.271 3.525 54.640", "Si 6.121 1.302 55.357", "Co -1.593 3.535 45.615", "Si -1.595 3.534 47.911", "Si 2.259 1.311 46.323", "Co 4.184 4.643 48.628", "Si 4.181 4.645 50.934", "Si 0.338 2.418 49.332", "Co 2.258 5.754 51.630", "Si 2.271 5.748 53.923", "Si -1.589 3.530 52.371", "Co 4.196 0.191 54.640", "Si 4.196 4.636 55.357"]}, "run_times": ["r²SCAN relaxation in our DFT code, 10 runs (156 atoms): 186 to 370 s each on 16 vCPUs (AMD EPYC, Intel Xeon).", "search of the dopant's sites with the learned potential PET-MAD (156 atoms): 466 s on 16 vCPUs (AMD EPYC).", "r²SCAN single point in our DFT code, 23 runs (2 to 156 atoms): 3 to 561 s each on 16 vCPUs (AMD EPYC).", "HSE06 single point in our DFT code, 10 runs (156 atoms): 219 to 476 s each on 32 vCPUs (AMD EPYC).", "r²SCAN relaxation in our DFT code, 4 runs (468 atoms): 644 to 820 s each on 32 vCPUs (AMD EPYC).", "r²SCAN single point in our DFT code, 4 runs (468 atoms): 375 to 769 s each on 32 vCPUs (AMD EPYC).", "r²SCAN band edges of a bulk crystal in our DFT code, 2 runs (2 atoms): 5 s each on 16 vCPUs (AMD EPYC).", "HSE06 band edges of a bulk crystal in our DFT code (2 atoms): 7 s on 16 vCPUs (AMD EPYC)."]}